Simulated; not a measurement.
{"material": "amorphous SiO₂/largely crystalline HfO₂ with an oxide layer of 50% Hg and 50% Mo", "family": "dipole layers between amorphous silica and largely crystalline hafnia", "design": {"dopant": "Mo", "codopant": "Hg", "share": 50}, "added_cations_1e14_per_cm2": {"Hg": 3.63, "Mo": 3.63}, "method": "Learned potentials made this structure. NEP89 quenched the two films, and PET-MAD relaxed them, and then, with every mass set to 25 u, melted the middle of the stack at 5000 K, held it at 3200 K for 4.5 ps, cooled it to 1400 K in 9 ps and then to 100 K, and relaxed it. r²SCAN at 500 eV (PAW, Γ point, dipole correction) then relaxed it for up to 12 steps, towards 0.12 eV/Å. Atoms tagged 0 stayed where the potentials put them, and those tagged 2 moved as one body. The undoped stacks' and crystalline oxides' values were calculated beforehand in the DFT code, with the same PAW files. A threshold shift is the vacuum step of a blank, which is the same stack with a layer of HfO₂, less this stack's.", "check_against_measurements": "This method missed its check: for six elements, differences between mean shifts were 0.32 V off, where 0.25 was allowed and predicting no change gives 0.44. That supports a large change's direction, and not its size. The other quantities are unchecked. No measured shift was compared for Hg. No measured shift was compared for Mo.", "limits": "There is no silicon channel, gate metal or fixed charge, and the layer was put at the interface by hand. The potentials have no explicit long-range electrostatics. PET-MAD's energies favour large dipoles more than r²SCAN's do, so it probably exaggerates differences between layers. The slab's free faces can set its gap. The melt's height is fixed by an assumed volume for each oxide, which the added thickness mostly repeats.", "note": "This is one small glass. Its step scatters from glass to glass by 0.6 to 1.2 V, depending on the layer, so only the mean of many is a prediction. A state's shares are as the DFT code divides it among the atoms, and another division would give other shares.", "zero_of_the_shifts": "The blank only adds HfO₂ to HfO₂, which should shift nothing, yet its vacuum step lies 0.26 ± 0.05 V from that of the stack with no layer, for an unknown cause. So the zero of these shifts is unsure by about that much, and those from the blank were mostly more negative than the measured ones.", "threshold_shift_of_all_cells_V": {"mean": -0.669, "standard_error": 0.073, "cells": 98, "mean_from_the_stack_with_no_layer": -0.416}, "r2SCAN": {"vacuum_step_hafnia_less_silica_eV": -1.652, "slab_gap_eV": 1.106, "highest_filled_state_shares": {"O": 0.79, "Si": 0.0, "Hf": 0.03, "Mo": 0.0, "Hg": 0.17}, "lowest_empty_state_shares": {"O": 0.68, "Si": 0.0, "Hf": 0.05, "Mo": 0.0, "Hg": 0.27}, "threshold_shift_V": 0.654, "largest_force_left_eV_per_angstrom": 0.165, "dopants": {"Hg": {"effective_coordination_number": 3.11, "oxygen_bond_angstrom": 2.138, "share_of_its_oxygens_on_Si": 0.08, "share_of_its_oxygens_on_Hf": 0.83}, "Mo": {"effective_coordination_number": 4.01, "oxygen_bond_angstrom": 1.786, "share_of_its_oxygens_on_Si": 0.11, "share_of_its_oxygens_on_Hf": 0.67}}, "Si_O_Si_bridges": 46, "oxygens_on_one_Si": 4, "O_O_bonds": 0}, "structure_from_the_learned_potentials": {"cell_angstrom": [10.5, 10.5, 30.0], "elements": "O O Si Si Si Si O Si O O O Si O O O O O O O O Si Si Si Si O O O O O O O Si O O O O O O Si O Si O O O Si Si Si Si O O Si Si Si O O O Si O O O O O O Si Si Si O O O O O O Hf O O O Hf O Hf O O Hf Hf O Hf O O O O Hf O Hf Hf O O O O O O O O O O O O O O O O Hf O O Hf Hf O Hf O O O O Hf Hf Hf O Hf Hf Hf Hf O O O O O O Hf O O O O Hf Hf O O Hf O O O O Mo O Hg O O O O O Hg O Hg Mo O Hg O O O Mo O Mo", "tags": "010000111110011101010010010000100010011011011011111011111011000100110000112111222221222122211122112221212111111212222112121212211211222112112121111111111111111111111111", "positions_angstrom": [[1.488, 1.186, 6.927], [3.588, 1.455, 9.846], [5.208, 3.607, 6.271], [2.001, 6.512, 8.492], [0.108, 1.765, 7.622], [2.524, 10.424, 6.701], [8.551, 3.396, 11.444], [7.953, 1.868, 11.501], [3.77, 2.877, 11.992], [3.728, 0.41, 12.31], [6.506, 2.059, 12.254], [10.142, 4.735, 7.922], [2.964, 9.984, 8.22], [7.406, 7.843, 13.131], [4.578, 9.562, 10.227], [6.079, 9.952, 14.621], [0.076, 7.246, 5.128], [5.836, 5.985, 17.384], [6.92, 10.474, 6.14], [5.042, 8.663, 12.622], [5.449, 0.636, 6.474], [6.545, 5.991, 6.413], [4.816, 5.645, 11.47], [3.738, 6.014, 6.136], [5.057, 3.62, 7.888], [6.782, 4.092, 9.913], [7.717, 6.801, 5.657], [5.443, 2.107, 5.794], [2.614, 6.814, 5.304], [1.752, 9.341, 5.77], [2.251, 7.092, 9.925], [5.653, 4.68, 8.951], [9.348, 0.839, 7.112], [1.266, 7.563, 7.496], [9.964, 10.031, 10.113], [9.539, 5.99, 7.101], [3.376, 6.123, 7.721], [3.437, 6.193, 12.092], [8.222, 4.6, 10.448], [9.103, 8.836, 6.243], [3.974, 9.427, 11.747], [0.124, 1.814, 9.258], [10.342, 3.314, 7.141], [7.622, 0.792, 10.276], [5.237, 3.006, 12.766], [9.23, 7.217, 6.057], [3.068, 1.561, 11.384], [6.108, 8.594, 13.799], [4.474, 5.085, 9.976], [9.187, 4.543, 9.186], [0.032, 0.975, 10.684], [4.172, 0.146, 9.099], [2.204, 7.126, 11.544], [5.917, 6.794, 11.167], [8.331, 6.018, 11.24], [2.564, 8.68, 11.828], [7.391, 7.311, 11.571], [7.96, 9.428, 8.337], [1.462, 1.305, 11.386], [7.816, 8.601, 10.724], [6.523, 4.466, 5.845], [3.907, 4.44, 5.708], [3.986, 0.092, 5.954], [8.34, 9.851, 9.869], [1.427, 7.761, 5.879], [8.323, 10.082, 6.91], [5.548, 4.579, 12.457], [0.791, 6.754, 12.133], [5.176, 6.732, 5.946], [1.083, 5.178, 8.532], [6.45, 5.825, 8.064], [5.37, 0.556, 8.093], [5.607, 9.484, 19.398], [7.328, 5.058, 19.247], [7.586, 4.208, 23.05], [3.031, 8.895, 15.013], [2.205, 9.691, 19.291], [3.553, 3.366, 17.893], [7.587, 7.989, 24.429], [0.591, 6.742, 22.848], [4.086, 4.214, 23.06], [5.837, 5.325, 23.333], [4.085, 7.992, 24.435], [9.386, 5.671, 21.253], [5.837, 0.081, 23.342], [0.586, 4.213, 23.059], [9.336, 1.443, 24.822], [2.31, 0.346, 21.171], [2.335, 1.448, 24.829], [4.086, 2.744, 24.453], [5.837, 1.445, 24.819], [0.506, 6.753, 20.676], [7.57, 6.42, 20.619], [5.43, 2.824, 20.041], [2.337, 9.14, 24.866], [2.336, 3.893, 24.872], [5.457, 8.752, 17.537], [0.792, 3.111, 18.991], [9.333, 3.888, 24.871], [0.589, 9.467, 23.049], [4.079, 1.495, 22.866], [7.344, 5.452, 15.156], [2.335, 6.698, 24.813], [3.596, 1.15, 16.003], [7.585, 1.49, 22.864], [5.683, 3.476, 16.619], [0.692, 7.274, 15.806], [4.161, 5.391, 19.248], [7.521, 2.568, 18.267], [4.619, 9.808, 16.116], [8.98, 0.22, 17.444], [4.074, 6.743, 22.849], [10.072, 6.859, 17.48], [0.588, 7.99, 24.434], [5.838, 9.136, 24.861], [2.336, 0.086, 23.347], [7.586, 9.463, 23.043], [9.34, 2.834, 20.686], [5.626, 0.218, 21.222], [4.085, 9.468, 23.049], [0.591, 1.788, 20.66], [0.586, 2.743, 24.454], [4.07, 1.555, 20.758], [9.338, 6.693, 24.801], [5.637, 4.112, 18.525], [9.336, 5.324, 23.333], [2.336, 5.33, 23.338], [4.272, 6.681, 20.739], [6.09, 7.779, 20.344], [5.84, 3.89, 24.872], [8.192, 2.111, 15.485], [2.514, 2.938, 20.748], [5.835, 6.696, 24.8], [0.588, 1.495, 22.867], [7.586, 2.741, 24.45], [0.991, 5.97, 18.849], [8.24, 7.584, 16.725], [9.335, 9.134, 24.859], [5.853, 5.491, 21.32], [9.534, 9.674, 19.34], [9.338, 0.08, 23.342], [4.998, 2.701, 14.309], [7.585, 6.737, 22.845], [2.335, 4.298, 19.246], [9.443, 1.252, 11.898], [4.005, 0.356, 19.148], [0.794, 8.641, 20.403], [5.564, 7.572, 14.988], [1.506, 8.929, 16.016], [2.807, 9.511, 17.333], [0.206, 5.346, 13.47], [2.309, 5.745, 21.109], [9.518, 5.043, 17.022], [6.068, 0.662, 16.928], [7.523, 10.025, 19.39], [9.577, 0.174, 21.137], [9.446, 3.751, 14.941], [0.633, 0.514, 19.115], [9.328, 4.02, 18.867], [7.696, 1.341, 16.987], [0.525, 8.762, 17.857], [7.487, 1.711, 20.608], [0.571, 10.158, 15.358], [9.149, 7.509, 19.429], [3.635, 8.377, 19.95], [4.038, 2.88, 15.977], [2.787, 3.861, 15.371], [6.776, 6.71, 16.133]]}, "structure_after_r2SCAN": {"cell_angstrom": [10.5, 10.5, 30.0], "elements": "O O Si Si Si Si O Si O O O Si O O O O O O O O Si Si Si Si O O O O O O O Si O O O O O O Si O Si O O O Si Si Si Si O O Si Si Si O O O Si O O O O O O Si Si Si O O O O O O Hf O O O Hf O Hf O O Hf Hf O Hf O O O O Hf O Hf Hf O O O O O O O O O O O O O O O O Hf O O Hf Hf O Hf O O O O Hf Hf Hf O Hf Hf Hf Hf O O O O O O Hf O O O O Hf Hf O O Hf O O O O Mo O Hg O O O O O Hg O Hg Mo O Hg O O O Mo O Mo", "tags": "010000111110011101010010010000100010011011011011111011111011000100110000112111222221222122211122112221212111111212222112121212211211222112112121111111111111111111111111", "positions_angstrom": [[1.488, 1.186, 6.927], [3.627, 1.443, 9.893], [5.208, 3.607, 6.271], [2.001, 6.512, 8.492], [0.108, 1.765, 7.622], [2.524, 10.424, 6.701], [8.569, 3.373, 11.432], [7.993, 1.843, 11.484], [3.803, 2.803, 12.089], [3.795, 0.349, 12.352], [6.554, 2.018, 12.256], [10.142, 4.735, 7.922], [2.964, 9.984, 8.22], [7.516, 7.731, 13.116], [4.613, 9.558, 10.247], [6.31, 9.756, 14.757], [0.076, 7.246, 5.128], [6.528, 5.679, 17.597], [6.92, 10.474, 6.14], [5.139, 8.627, 12.751], [5.449, 0.636, 6.474], [6.545, 5.991, 6.413], [4.849, 5.603, 11.48], [3.738, 6.014, 6.136], [5.057, 3.62, 7.888], [6.783, 4.077, 9.911], [7.717, 6.801, 5.657], [5.443, 2.107, 5.794], [2.614, 6.814, 5.304], [1.752, 9.341, 5.77], [2.242, 7.062, 9.949], [5.653, 4.68, 8.951], [9.348, 0.839, 7.112], [1.266, 7.563, 7.496], [9.98, 9.997, 10.124], [9.539, 5.99, 7.101], [3.376, 6.123, 7.721], [3.467, 6.123, 12.116], [8.231, 4.569, 10.427], [9.103, 8.836, 6.243], [4.093, 9.369, 11.797], [0.142, 1.79, 9.266], [10.342, 3.314, 7.141], [7.656, 0.78, 10.263], [5.301, 2.964, 12.774], [9.23, 7.217, 6.057], [3.112, 1.492, 11.432], [6.253, 8.422, 13.887], [4.481, 5.057, 9.994], [9.185, 4.5, 9.168], [0.068, 0.937, 10.68], [4.172, 0.146, 9.099], [2.259, 7.088, 11.566], [5.935, 6.77, 11.183], [8.364, 5.995, 11.19], [2.685, 8.61, 11.886], [7.428, 7.275, 11.543], [7.96, 9.428, 8.337], [1.504, 1.225, 11.399], [7.814, 8.593, 10.726], [6.523, 4.466, 5.845], [3.907, 4.44, 5.708], [3.986, 0.092, 5.954], [8.357, 9.83, 9.862], [1.427, 7.761, 5.879], [8.323, 10.082, 6.91], [5.584, 4.538, 12.471], [0.856, 6.742, 12.218], [5.176, 6.732, 5.946], [1.083, 5.178, 8.532], [6.45, 5.825, 8.064], [5.37, 0.556, 8.093], [6.235, 9.193, 19.561], [8.096, 4.663, 19.517], [8.25, 3.958, 23.25], [3.52, 8.654, 15.235], [2.871, 9.454, 19.541], [4.146, 3.139, 18.125], [8.251, 7.739, 24.629], [1.255, 6.492, 23.048], [4.75, 3.964, 23.26], [6.501, 5.075, 23.534], [4.749, 7.742, 24.635], [10.054, 5.403, 21.449], [6.501, -0.17, 23.542], [1.25, 3.963, 23.26], [10.0, 1.193, 25.022], [2.948, 0.115, 21.371], [2.999, 1.198, 25.029], [4.75, 2.494, 24.653], [6.501, 1.195, 25.02], [1.155, 6.512, 20.889], [8.224, 6.163, 20.863], [6.025, 2.592, 20.206], [3.001, 8.89, 25.066], [3.0, 3.642, 25.073], [5.987, 8.44, 17.72], [1.235, 2.956, 19.211], [9.997, 3.638, 25.071], [1.253, 9.217, 23.25], [4.743, 1.245, 23.066], [7.798, 5.259, 15.237], [2.999, 6.448, 25.013], [4.111, 0.95, 16.256], [8.249, 1.24, 23.064], [6.165, 3.187, 16.716], [1.234, 6.938, 16.032], [4.786, 5.143, 19.447], [8.05, 2.381, 18.365], [5.08, 9.587, 16.382], [9.613, 0.101, 17.716], [4.738, 6.493, 23.049], [10.593, 6.604, 17.683], [1.252, 7.74, 24.634], [6.502, 8.886, 25.061], [3.0, -0.164, 23.547], [8.25, 9.213, 23.243], [9.888, 2.578, 20.832], [6.251, -0.052, 21.402], [4.749, 9.217, 23.25], [1.226, 1.49, 20.887], [1.25, 2.493, 24.654], [4.713, 1.309, 20.946], [10.002, 6.443, 25.001], [6.216, 3.812, 18.623], [10.0, 5.074, 23.533], [3.0, 5.08, 23.538], [4.935, 6.422, 20.946], [6.737, 7.481, 20.494], [6.504, 3.64, 25.072], [8.728, 1.755, 15.581], [3.088, 2.666, 20.832], [6.499, 6.446, 25.0], [1.252, 1.245, 23.067], [8.25, 2.491, 24.65], [1.584, 5.723, 19.043], [8.796, 7.269, 16.824], [9.999, 8.883, 25.059], [6.521, 5.223, 21.496], [10.162, 9.423, 19.504], [10.002, -0.17, 23.543], [5.177, 2.673, 14.355], [8.249, 6.487, 23.046], [2.973, 4.124, 19.431], [9.481, 1.239, 11.9], [4.649, 0.104, 19.325], [1.412, 8.396, 20.563], [5.971, 7.336, 15.136], [1.998, 8.624, 16.206], [3.276, 9.221, 17.558], [0.372, 5.25, 13.48], [2.955, 5.488, 21.288], [10.018, 4.691, 17.453], [6.7, 0.308, 17.16], [8.159, 9.697, 19.595], [10.229, -0.021, 21.32], [9.845, 3.412, 14.859], [1.302, 0.284, 19.316], [9.917, 3.75, 19.2], [8.274, 1.098, 17.147], [0.925, 8.496, 17.997], [8.043, 1.362, 20.779], [1.039, 9.797, 15.495], [9.742, 7.244, 19.646], [4.284, 8.132, 20.187], [4.473, 2.686, 16.102], [3.114, 3.657, 15.789], [7.261, 6.501, 16.246]]}, "run_times": ["melt and quench of 2 cells with the learned potential PET-MAD, 64 runs (168 atoms): 3,523 to 6,731 s each on 4 vCPUs (AMD EPYC, Intel Xeon).", "r²SCAN relaxation, 121 runs (168 atoms): 166 to 1,417 s each on 16 vCPUs (AMD EPYC, Intel Xeon).", "HSE06 single point, 3 runs (168 atoms): 482 to 1,076 s each on 16 vCPUs (AMD EPYC, Intel Xeon)."]}